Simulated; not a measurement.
{"stack_from_the_bottom_up": "W2N(001) | W(110)", "subject": "The electrical resistance and the adhesion of a clean, sharp join of two conductors, as at the floor of a via in a chip's wiring.", "series": ["Sharp joins with W2N(001) (what changes is the other conductor, and with it the match of the lattices)", "Sharp joins with W(110) (what changes is the other conductor, and with it the match of the lattices)"], "method": {"structure": "Plane-wave PAW r²SCAN in our DFT code, at 0 K, with a smooth cutoff centred on 510 eV and no spin–orbit coupling. The slab has 88 atoms and 56 Å², with vacuum beyond it and a dipole correction. Its crystals share one plane lattice, at which each bulk was relaxed along the normal. Each lead's outer planes keep that bulk's spacing, and the upper ones move as one block. The rest was relaxed with 14 k-points in the plane and 0.2 eV of Gaussian smearing, without spin.", "search": "The learned potentials PET-MAD-XS and PET-MAD proposed forms, in 1,080 relaxations and short anneals. Those varied each crystal's translation and twin, and the number of each lead's atoms at its face (by whole formula units), which come from or go to its bulk. The first, independent searches ended 0.00 and 0.08 J/m² over PET-MAD's lowest, and others went on from their forms, so a lower one may well exist. r²SCAN relaxed 5 forms, and the lowest that kept both leads' crystals whole is given, whose start PET-MAD had put 0.05 J/m² over its own. The faces, their terminations and orientation, and the repeat were chosen, and not searched. The interfaces were kept sharp, so mixing and reaction weren't tried.", "resistance": "Landauer transmission at zero bias between two semi-infinite perfect crystals, from plane-wave PAW DFT in our DFT code, in r²SCAN, PBEsol, LAK (the meta-GGA of Lebeda, Aschebrock and Kümmel) and PBEsol+SOC (with spin–orbit coupling), all on one structure. The junction's potential comes from a slab of 182 atoms, with about 15 Å or more of each crystal, k-points that span 38 Å or more, a Gaussian smearing of 0.1 eV and no search for lower electronic states. Each crystal's potential comes from a bulk run of its own. The plane waves fade out smoothly around 510 eV in r²SCAN, 480 eV in PBEsol, 570 eV in LAK and 480 eV in PBEsol+SOC. The conductance per area, G, is averaged over the electrons' energies at 300 K, with the atoms at rest, and is summed over 90 inequivalent k-points in r²SCAN, on a fixed mesh of 22×8. With G₁ and G₂ the perfect crystals' ballistic conductances, the specific resistance is 1/G − (1/G₁ + 1/G₂)/2, a formula that takes the arriving electrons' directions to be randomised. 1 fΩ m² is 10⁻¹⁵ Ω m².", "adhesion": "The work of adhesion parts two materials. A bare lead is left with a perfect, pure face, for which any atoms come from or go to its bulk. Each half keeps the stack's plane lattice, and was shaken and relaxed by r²SCAN, with no search for reconstructions. The energies are single points with 30 k-points and 0.15 eV of smearing, extrapolated to none, each with a search for lower electronic states, which tries other magnetic orders in r²SCAN only. PBEsol and RPBE use r²SCAN's structures, scaled evenly to their own mean volume of the two leads."}, "checks_and_errors": {"resistance": "This method missed its lab check. On sharp joins of 27 pairs of elemental metals, the main method differed from the resistances measured in cold, mostly sputtered multilayers by a factor of 1.8 on average, with 16 too high, and several off by over threefold. A magnet counted by a quarter of the sum of its two spins' resistances. Without the 4 pairs that mix most in those samples the mean factor was 1.6. Where two pairs' measurements differ by over 75%, it ordered them rightly 83% of the time. Through a layer of h-BN it was many orders of magnitude under the one measurement, whose transferred sheet may not have been in clean contact. We found no usable measurement for a conducting liner, a residue or a compound's join. As a second code, SIESTA with TBtrans repeated 88 of our smaller junctions in PBEsol, on the same structures and by the same formula. Of those, 53 had a liner or residue, and 81 were drawn at random. It gave no result on 2 more. It hadn't finished 2 more. Our DFT code's whole resistance differed from SIESTA's by a median 1.9%, and by at most 17%.", "adhesion": "Works of adhesion missed our lab check, on 12 similar pairs, nearly all with Cu. Clean cells at 0 K differed from the measurements, most of which were made hot, by 99% of their size on average (10 too high).", "our_tests_of_these_stacks": "In 12 stacks, longer leads with refined k-points moved the resistance by under 4%, but by 9% through graphene. In eight, denser k-points moved the work by under 1%. Relaxing 4 Å more of each lead moved the work by up to 3%, and the resistance by up to 4% in six joins and by 5, 9 and 21% through three crystalline films. In 12 joins drawn at random, a search of twice the effort from another seed found a form over 0.01 J/m² lower once, by 0.02 J/m². Another orientation can change both values far more. ", "limits": "A real join is often rough, mixed or contaminated. A small repeat has no widely spaced misfit dislocations, and fixes the crystals' orientation and strain."}, "layers_in_r²SCAN": {"lower W2N": {"crystal": "fcc metal with ordered N in half of its octahedral holes", "surface_cells": 3, "principal_strains_in_the_plane_percent": [2.3, -0.7], "strain_along_the_normal_percent": -0.8}, "upper W": {"crystal": "bcc", "surface_cells": 8, "principal_strains_in_the_plane_percent": [0.7, -2.2], "strain_along_the_normal_percent": 0.7, "least_angle_between_its_closest_rows_of_metal_atoms_and_those_of_the_crystal_below_deg": 8}, "atoms_added_to_the_lower_and_the_upper_lead's_perfect_face": [3, 0]}, "resistance": {"by_method": {"r²SCAN": {"specific_resistance_fOhm_m2": 3.26, "conductance_per_fOhm_m2": 0.2199, "perfect_crystal's_ballistic_conductance_per_fOhm_m2": {"lower W2N": 0.733, "upper W": 0.822}, "percent_of_channels_reflected": {"lower W2N": 70.0, "upper W": 73.3}, "percent_that_must_reflect_for_want_of_a_channel_at_the_same_wavevector_of_this_cell": {"lower W2N": 19.0, "upper W": 28.0}, "change_in_the_resistance_on_every_other_k_point_percent": 5.7}, "PBEsol": {"specific_resistance_fOhm_m2": 2.96, "conductance_per_fOhm_m2": 0.2392, "perfect_crystal's_ballistic_conductance_per_fOhm_m2": {"lower W2N": 0.752, "upper W": 0.907}, "percent_of_channels_reflected": {"lower W2N": 68.2, "upper W": 73.6}, "percent_that_must_reflect_for_want_of_a_channel_at_the_same_wavevector_of_this_cell": {"lower W2N": 14.0, "upper W": 29.0}, "change_in_the_resistance_on_every_other_k_point_percent": 2.2}, "LAK": {"specific_resistance_fOhm_m2": 3.47, "conductance_per_fOhm_m2": 0.2053, "perfect_crystal's_ballistic_conductance_per_fOhm_m2": {"lower W2N": 0.708, "upper W": 0.717}, "percent_of_channels_reflected": {"lower W2N": 71.0, "upper W": 71.4}, "percent_that_must_reflect_for_want_of_a_channel_at_the_same_wavevector_of_this_cell": {"lower W2N": 21.0, "upper W": 22.0}, "program's_estimate_of_the_k_sum's_error_in_the_conductance_percent": 1.0}, "PBEsol+SOC": {"specific_resistance_fOhm_m2": 3.42, "conductance_per_fOhm_m2": 0.2092, "perfect_crystal's_ballistic_conductance_per_fOhm_m2": {"lower W2N": 0.704, "upper W": 0.774}, "percent_of_channels_reflected": {"lower W2N": 70.3, "upper W": 73.0}, "percent_that_must_reflect_for_want_of_a_channel_at_the_same_wavevector_of_this_cell": {"lower W2N": 20.0, "upper W": 28.0}, "change_in_the_resistance_on_every_other_k_point_percent": 2.3}}, "range_across_methods_as_percent_of_their_mean": 15.4, "what_it_adds_to_a_via_of_10_by_10_nm_in_r²SCAN_ohm": 32.6, "specific_resistance_if_the_join_scattered_every_electron_at_random_from_r²SCAN's_leads_fOhm_m2": 1.29}, "adhesion": {"lower W2N | upper W": {"work_of_adhesion_J_m2": {"r²SCAN": 5.05, "PBEsol": 4.94, "RPBE": 4.32}, "work_functions_of_the_parted_faces_in_r²SCAN_eV": {"lower half": 3.84, "upper half": 4.88}}}, "with_copper_for_comparison": {"W2N(001) | Cu(111)": {"specific_resistance_fOhm_m2": {"r²SCAN": 2.91, "PBEsol": 2.78, "LAK": 2.95, "PBEsol+SOC": 2.97}, "work_of_adhesion_J_m2": {"r²SCAN": 2.81, "PBEsol": 3.0, "RPBE": 2.14}}, "Cu(111) | W(110)": {"specific_resistance_fOhm_m2": {"r²SCAN": 3.02, "PBEsol": 2.52, "LAK": 4.1, "PBEsol+SOC": 2.96}, "work_of_adhesion_J_m2": {"r²SCAN": 3.84, "PBEsol": 4.06, "RPBE": 3.1}}}, "bonds_and_charges_in_r²SCAN": {"lower W2N | upper W": {"about": "The lower W2N's first layer here also takes in atoms from beneath its outermost ones, and the spacing counts from the mean height of them all.", "spacing_of_the_two_first_layers_A": 2.66, "their_ranges_of_heights_A": [1.39, 0.19], "pairs_of_the_two_materials": {"N-W": {"shortest_A": 3.47}, "W-W": {"shortest_A": 2.67, "within_3.48_A": {"per_nm2": 57.1, "mean_A": 2.96}}}, "atoms_at_the_interface": {"lower W2N": {"W": {"atoms": 8, "mean_bader_charge_e": 0.46, "mean_hirshfeld_moment_muB": 0.0}, "N": {"atoms": 4, "mean_bader_charge_e": -1.48, "mean_hirshfeld_moment_muB": 0.0}}, "upper W": {"W": {"atoms": 8, "mean_bader_charge_e": 0.01, "mean_hirshfeld_moment_muB": 0.0}}}}, "the leads' deeper relaxed planes": {"lower W2N": {"W": {"atoms": 12, "mean_bader_charge_e": 0.97, "mean_hirshfeld_moment_muB": 0.01}, "N": {"atoms": 6, "mean_bader_charge_e": -1.61, "mean_hirshfeld_moment_muB": 0.0}}, "upper W": {"W": {"atoms": 16, "mean_bader_charge_e": 0.01, "mean_hirshfeld_moment_muB": 0.0}}}, "net_bader_charge_e_per_nm2": {"lower W2N": -0.4, "upper W": 0.4}}, "notes": ["The nitride's face has taken one more formula unit and rebuilt, with some or all of its N beneath its outer metal plane. Both count as its first layer, so the two facing metal planes are 0.2 to 0.4 Å closer than the spacing that is given.", "In r²SCAN, PBEsol, LAK and PBEsol+SOC: a crystal's potential in the slab strays from its bulk's by over 0.15 eV somewhere, so the slab may be too short.", "r²SCAN found moments of up to 0.6 μB in the stack and 0.4 μB in the lower half, counting the slab's far faces. The other methods' single points lost them, so those moments may be an artefact of r²SCAN."], "structure": {"about": "The relaxed slab. Its first 18 atoms and its next 16 are perfect crystal, which the lower and the upper lead continue.", "cell_A": [[4.385, 0.0, 0.0], [0.0, 12.7704, 0.0], [0.0, 0.0, 34.0]], "atoms_A": [["W", 2.192, 2.128, 8.744], ["W", 2.192, 6.385, 8.744], ["W", 2.192, 10.642, 8.744], ["N", 0.0, 2.128, 8.605], ["N", 0.0, 6.385, 8.605], ["N", 0.0, 10.642, 8.605], ["W", 0.0, 4.257, 8.441], ["W", 0.0, 8.514, 8.441], ["W", 0.0, 0.0, 8.441], ["W", 2.192, 4.257, 6.804], ["W", 2.192, 8.514, 6.804], ["W", 2.192, 0.0, 6.804], ["N", 2.192, 2.128, 6.64], ["N", 2.192, 6.385, 6.64], ["N", 2.192, 10.642, 6.64], ["W", 0.0, 6.385, 6.5], ["W", 0.0, 10.642, 6.5], ["W", 0.0, 2.128, 6.5], ["W", 3.844, 2.55, 24.393], ["W", 1.652, 4.147, 24.393], ["W", 3.844, 5.743, 24.393], ["W", 1.652, 7.339, 24.393], ["W", 3.844, 8.936, 24.393], ["W", 1.652, 10.532, 24.393], ["W", 3.844, 12.128, 24.393], ["W", 1.652, 0.954, 24.393], ["W", 3.844, 0.954, 26.649], ["W", 1.652, 2.55, 26.649], ["W", 3.844, 4.147, 26.649], ["W", 1.652, 5.743, 26.649], ["W", 3.844, 7.339, 26.649], ["W", 1.652, 8.936, 26.649], ["W", 3.844, 10.532, 26.649], ["W", 1.652, 12.128, 26.649], ["W", 1.677, 0.928, 15.373], ["W", 1.752, 4.151, 15.156], ["W", 3.894, 8.959, 15.419], ["N", 0.987, 12.039, 14.27], ["N", 3.317, 0.99, 14.13], ["N", 3.342, 7.381, 14.124], ["W", 3.942, 2.592, 15.229], ["W", 1.707, 7.359, 15.42], ["W", 1.631, 10.529, 15.517], ["W", 0.111, 0.097, 12.656], ["W", -0.002, 4.2, 12.883], ["W", 0.124, 8.274, 12.684], ["N", 2.239, 12.75, 12.252], ["N", 2.197, 4.229, 12.459], ["N", 2.158, 8.538, 12.369], ["W", 2.282, 2.131, 12.751], ["W", 2.224, 6.305, 12.8], ["W", 2.259, 10.645, 12.393], ["W", 0.048, 2.146, 10.833], ["W", 0.039, 6.344, 10.842], ["W", 4.359, 10.61, 10.802], ["N", 4.369, 0.002, 10.562], ["N", 4.361, 4.247, 10.63], ["N", 4.344, 8.496, 10.566], ["W", 2.161, 4.253, 10.415], ["W", 2.162, 8.529, 10.369], ["W", 2.194, 0.0, 10.289], ["W", 3.867, 7.317, 17.643], ["W", 1.656, 8.909, 17.676], ["W", 3.824, 10.521, 17.713], ["W", 1.633, 12.14, 17.673], ["W", 3.854, 0.985, 17.621], ["W", 1.692, 2.581, 17.548], ["W", 3.895, 4.156, 17.527], ["W", 1.699, 5.733, 17.537], ["W", 3.856, 5.727, 19.847], ["W", 1.654, 7.318, 19.887], ["W", 3.842, 8.92, 19.909], ["W", 1.643, 10.528, 19.924], ["W", 3.837, 12.145, 19.902], ["W", 1.652, 0.976, 19.881], ["W", 3.854, 2.565, 19.85], ["W", 1.665, 4.144, 19.84], ["W", 3.848, 4.146, 22.12], ["W", 1.654, 5.735, 22.119], ["W", 3.845, 7.329, 22.133], ["W", 1.649, 8.93, 22.142], ["W", 3.84, 10.533, 22.15], ["W", 1.648, 12.137, 22.139], ["W", 3.843, 0.964, 22.131], ["W", 1.654, 2.557, 22.118], ["N", 3.131, 10.465, 14.202], ["W", 3.818, 12.08, 15.479], ["W", 3.958, 5.752, 15.217]]}, "run_times": ["r²SCAN relaxation of a bulk crystal, in our DFT code (6 atoms): 13 s on 16 vCPUs (AMD EPYC).", "r²SCAN relaxation of a bulk crystal, in our DFT code (1 atoms): 4 s on 8 vCPUs (AMD EPYC).", "r²SCAN relaxation of the bulk crystals on their common plane lattice, in our DFT code (6 atoms): 50 s on 16 vCPUs (Intel Xeon 6975P-C).", "search for the stack's forms with the learned potentials PET-MAD-XS and PET-MAD, 4 runs (88 atoms): 508 to 1,512 s each on 16 vCPUs (AMD EPYC).", "r²SCAN relaxation of the stack, in our DFT code, 5 runs (85 to 88 atoms): 261 to 981 s each on 16 vCPUs (AMD EPYC, Intel Xeon).", "r²SCAN single point of a strained bulk crystal, in our DFT code (6 atoms): 163 s on 16 vCPUs (Intel Xeon).", "r²SCAN single point, in our DFT code, 3 runs (40 to 88 atoms): 911 to 6,161 s each on 16 vCPUs (Intel Xeon).", "r²SCAN relaxation of one of the parted halves, in our DFT code, 2 runs (40 to 45 atoms): 49 to 132 s each on 16 vCPUs (AMD EPYC, Intel Xeon).", "PBEsol relaxation of a bulk crystal, in our DFT code, 2 runs (1 to 6 atoms): 8 to 17 s each on 16 vCPUs (AMD EPYC, Intel Xeon 6975P-C).", "PBEsol single point, in our DFT code, 2 runs (40 to 45 atoms): 173 to 181 s each on 16 vCPUs (AMD EPYC, Intel Xeon).", "RPBE relaxation of a bulk crystal, in our DFT code, 2 runs (1 to 6 atoms): 7 to 25 s each on 16 vCPUs (AMD EPYC, Intel Xeon Platinum 8488C).", "RPBE single point, in our DFT code, 2 runs (40 to 45 atoms): 141 to 303 s each on 16 vCPUs (AMD EPYC, Intel Xeon).", "PBEsol single point, in our DFT code (88 atoms): 426 s on 32 vCPUs (Intel Xeon).", "RPBE single point, in our DFT code (88 atoms): 613 s on 32 vCPUs (Intel Xeon).", "PBEsol single point of a strained bulk crystal, in our DFT code (6 atoms): 124 s on 16 vCPUs (Intel Xeon).", "RPBE single point of a strained bulk crystal, in our DFT code (6 atoms): 32 s on 16 vCPUs (AMD EPYC).", "r²SCAN transmission in our DFT code (182 atoms): 2,170 s on 32 vCPUs (Intel Xeon).", "PBEsol transmission in our DFT code (182 atoms): 2,005 s on 32 vCPUs (AMD EPYC 9755).", "LAK transmission in our DFT code (182 atoms): 114 s on one H100.", "LAK transmission in our DFT code (182 atoms): 7,006 s on 32 vCPUs (AMD EPYC).", "PBEsol+SOC transmission in our DFT code (182 atoms): 522 s on one H100."]}